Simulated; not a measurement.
{"formula": "Pd2Pt3Al2", "space_group": "C2/m", "property": "relaxed structure and formation energy", "method": {"name": "r²SCAN", "program": "our DFT code", "known_error": "On alloys and other crystals with few anions or none in our tests, it missed measured formation enthalpies by 0.05 eV per atom and volumes by 1.5% on average. Its competing phases and elements may have used any of our builds. Put on one zero, their energies agreed within 0.13 meV per atom in nine of ten, but about one magnetic run in fifty ended in another state."}, "notes": ["A learned potential took the relaxation's first steps, and DFT finished it. No distortion of lower symmetry was looked for, except any that an order of spins or orbitals brings, so the crystal may be unstable against one.", "The values with spin–orbit coupling rest on a further run, with no atom moved. All the others leave it out. In our tests on six compounds, our DFT code and VASP differed by 0.01 eV per atom on average in the coupling's effect on the formation energy.", "The hull is built from a list of measured and predicted phases of these elements, in the same method. Most of those were relaxed by a learned potential and then loosely by DFT, which in a few left the potential's cell as it was.", "In our tests the cohesive energies of 22 transition metals missed by 0.4 eV per atom on average, and a compound carries its elements' errors in proportion.", "The states at the Fermi level are averaged over about 0.1 eV.", "A label such as Pt1 counts that element's sites, in the structure's order.", "The formation energy is relative to fcc Pd (ferromagnetic in r²SCAN, unlike the real metal; the moments lower that metal by about 10 meV per Pd atom), fcc Pt and fcc Al.", "Our list of phases has no other structure of this formula, so none was compared."], "structure": {"cell": {"a": 8.507, "b": 3.913, "c": 6.472, "beta": 104.77}, "sites": [["Pd", "4i", 0.3911, 0, 0.241], ["Pt", "2a", 0, 0, 0], ["Pt", "4i", 0.1319, 0, 0.4318], ["Al", "4i", 0.3118, 0, 0.8185]], "relaxed_in": "r²SCAN", "before_relaxation": {"source": "a calculated one from the Alexandria database", "space_group": "C2/m", "cell": {"a": 8.615, "b": 3.934, "c": 6.493, "beta": 104.28}, "sites": [["Pd", "4i", 0.3936, 0, 0.244], ["Pt", "2a", 0, 0, 0], ["Pt", "4i", 0.1324, 0, 0.4316], ["Al", "4i", 0.3101, 0, 0.8201]]}}, "values": {"formation_energy_eV_per_atom": -0.695, "energy_above_hull_meV_per_atom": 97, "cohesive_energy_eV_per_atom": 5.33, "band_gap_eV": 0.0, "states_at_fermi_level_per_eV_per_atom": 0.47, "unenhanced_sommerfeld_coefficient_mJ_per_K2_per_mol_of_atoms": 1.11, "density_g_per_cm3": 13.58, "volume_Å3_per_atom": 14.88, "magnetic_order": "none", "formation_energy_with_spin_orbit_eV_per_atom": -0.674, "band_gap_with_spin_orbit_eV": 0.0, "states_at_fermi_level_with_spin_orbit_per_eV_per_atom": 0.51, "dimensions_of_bonding": 3, "is_polar": false, "nearest_neighbours_Å": {"Pd–Al": 2.57, "Pt–Al": 2.58}, "neighbours": {"Pd": "4 Al (2 at 2.57, 1 at 2.64 and 1 at 2.65 Å) and 7 Pt at 2.79 to 2.93 Å", "Pt1": "6 Al (4 at 2.61 and 2 at 3.16 Å), 2 Pt at 2.73 Å and 4 Pd at 2.80 Å", "Pt2": "3 Al (1 at 2.58 and 2 at 2.66 Å), 4 Pt (1 at 2.61, 1 at 2.73 and 2 at 2.78 Å) and 5 Pd (1 at 2.79, 2 at 2.87 and 2 at 2.93 Å) [cuboctahedron]", "Al": "4 Pd (2 at 2.57, 1 at 2.64 and 1 at 2.65 Å) and 6 Pt (5 at 2.58 to 2.66 and 1 at 3.16 Å)"}, "shortest_distances_of_other_pairs_Å": {"Pd–Pd": 3.39, "Al–Al": 3.42}, "lowest_mixture_of_other_formulas": [{"formula": "PdPtAl", "space_group": "Pnma", "share_of_atoms": 0.551, "formation_energy_eV_per_atom": -0.899, "structure_is_from": "our own calculations"}, {"formula": "Pt3Al", "space_group": "P4/mbm", "share_of_atoms": 0.327, "formation_energy_eV_per_atom": -0.736, "structure_is_from": "the Materials Project"}, {"formula": "Pd5Al", "space_group": "Pnma", "share_of_atoms": 0.122, "formation_energy_eV_per_atom": -0.463, "structure_is_from": "the Materials Project"}], "energy_above_that_mixture_meV_per_atom": 97}, "notes_on_the_results": {"notes": ["No lower state came from starting with parallel or opposed spins."]}, "run_times": {"relaxation_and_ground_state": ["The learned potential PET-MAD, first guess at the structure, which DFT may not use (7 atoms): 10 s on 4 vCPUs (Intel Xeon).", "Our DFT code, r²SCAN single point, 8 runs (7 atoms): from 13 s (300 k-points, light settings) to 33 s (300 k-points, spin-polarised, light settings) on 4 vCPUs (Intel Xeon), summing to 2.8 min.", "Our DFT code, r²SCAN single point, 5 runs: from 6 s (14 atoms, 150 k-points, spin-polarised, light settings) to 29 s (14 atoms, 180 k-points, spin-polarised, light settings) on 16 vCPUs, summing to 66 s.", "Our DFT code, r²SCAN relaxation (7 atoms, 400 k-points, 7 steps): 16 s on 16 vCPUs (Intel Xeon).", "Our DFT code, r²SCAN single point with band energies (7 atoms, 450 k-points, bands at 514 k-points): 6 s on 16 vCPUs (AMD EPYC).", "Our DFT code, r²SCAN single point with density of states (7 atoms, 192 k-points, 1,536-point k-mesh for the density of states): 10 s on 16 vCPUs (Intel Xeon).", "Our DFT code, r²SCAN+SOC single point with density of states (7 atoms, 192 k-points, 1,536-point k-mesh for the density of states): 16 s on 16 vCPUs (AMD EPYC).", "Together these used 42 vCPU-minutes."]}}